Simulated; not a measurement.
{"material": "amorphous La₂Si₂O₇", "defect": "S in place of O", "method": "These results are calculated by density functional theory, in the hybrid HSE06 unless a key names another functional. The film is modelled by 6 periodic cells, with no surface, which were chosen from 8 for a low energy, a wide gap and few dangling bonds. First the learned potential PET-MAD-S 1.6 quenched them from the melt at about 70 K/ps, with springs to keep hot anions from pairing. r²SCAN then aged each by keeping whichever of over 100 local disturbances lowered it, and r²SCAN+rVV10 relaxed it to zero stress. Plain r²SCAN then relaxed its atoms once more. Each site is a random O atom of a cell. The film only relaxes about the defect, and isn't melted or annealed with it, so an impurity that was there during growth may be bonded otherwise. Our plane-wave PAW DFT code relaxed each charge at fixed volume and spin, first in r²SCAN (500 eV) from distorted starts and from the neighbouring charges' structures, and then in HSE06 (450 eV) from the best of those, at Γ. Spin–orbit coupling and zero-point motion are left out. Charged cells have Kumagai and Oba's correction, and vertical levels that of Gake et al., both in our own code, with the film's dielectric constants from perturbation theory in r²SCAN, at Γ in one to three of its cells.", "known_error": "In our tests, mostly on vacancies, H and main-group guests in oxides and nitrides, a site's thermodynamic level in HSE06 moved by 0.05 eV in VASP at the same structures (root mean square), by 0.2 in a cell four times as large, and by 0.2 with 60% more starts, which moved a mean of six sites by 0.1. Most hardly moved, and a few by 1 eV or more. Those starts moved HSE06's vertical levels by 0.4 eV, and formation energies in both HSE06 and r²SCAN by 0.2, apart from two sites in Si₃N₄. Where we compared them, HSE06's gaps of such cells lay from about 1.5 eV under measured ones (SiO₂ and AlN) to about 1 over (Nb₂O₅), so whether a level near an edge is in a real film's gap isn't settled.", "check_against_measurements": "In HSE06, eleven vertical levels in amorphous oxides were 0.9 eV from measured absorption, photoemission and detrapping energies (root mean square), which misses our bar of 0.6, though an absorption also has the attraction that these leave out. The error in a change was 1.2 eV, against 2.1 for predicting none. HSE06's thermodynamic levels in two silicate glasses failed against redox potentials in melts: under 80% of pairs were in order, and changes were worse than predicting none. A melt compensates each charge and these cells don't, and the errors follow the defect's charge, by about 1 eV for each unit.", "definitions": "A level is the Fermi level at which two relaxed charges are equal in energy, whatever barrier lies between them. A vertical level keeps the atoms of its first charge, and has no attraction between electron and hole. Each method's edges are its own highest filled and lowest empty levels of the same cell with nothing added. They can be tail states, and they and the film's own traps can lie on the miscoordinated atoms that a fast quench leaves. U is the level at which a charge gains an electron less that at which it loses one. It is given only at sites where every carrier is on or beside the defect, so its mean needn't be the difference of the mean levels. A carrier counts as spread if under about half of it lies in a sphere of 15 atoms' volume. So small a cell can't hold a shallow, hydrogen-like state. A state with no unpaired electron is spin-restricted. Each method has its own state of each charge, which is the lowest that it found, except that one with a spread carrier has to be 0.7 eV lower to count, and one with a carrier trapped elsewhere 0.5 eV. Charges that weren't tried can be lower, as the film itself can trap further carriers. A bond is any contact within 0.45 Å of the covalent radii's sum that no third atom bridges at over 80°. Formation energies have the Fermi level at the method's own valence edge, and exchange atoms with orthorhombic S₈ and O₂ molecules. They leave out what the glass itself gained, where undoing the defect shows a gain. An atom's spin or share is that in its Voronoi cell.", "charges_tried": ["+2", "+1", "0", "−1"], "site": "6 of 6", "place_angstrom": [12.04, 4.78, 11.23], "bonds_of_the_O_that_was_there_in_r2scan": "Si at 1.63, La at 2.31, La at 2.38 Å", "the_host_cells_atoms_by_number_of_bonds_in_r2scan": {"La": {"6": 3, "7": 9, "8": 8}, "O": {"2": 5, "3": 45, "4": 20}, "Si": {"4": 20}}, "structure_before_relaxing_made_from_the_r2scan_host": {"lattice_angstrom": [[11.977, -0.311, 0.285], [-0.309, 11.547, -0.32], [0.277, -0.315, 11.584]], "positions_angstrom": {"La1": [6.48, 7.74, 9.42], "La2": [6.66, 2.02, 5.07], "La3": [6.73, 9.96, 1.28], "La4": [5.47, 8.17, 4.59], "La5": [9.79, 0.38, -0.18], "La6": [0.75, 9.2, 0.28], "La7": [9.28, 1.43, 8.03], "La8": [9.36, 7.27, 3.29], "La9": [0.95, -0.21, 9.03], "La10": [10.35, 4.17, 1.32], "La11": [0.18, 10.12, 3.99], "La12": [3.38, 5.8, 7.99], "La13": [4.55, 1.27, 8.06], "La14": [1.19, 6.81, 2.99], "La15": [9.71, 8.81, 7.21], "La16": [10.14, 1.26, 3.69], "La17": [2.3, 3.26, 2.92], "La18": [10.43, 4.46, 5.61], "La19": [10.85, 5.68, 9.47], "La20": [4.13, 1.22, 0.53], "O21": [10.9, 0.72, 9.35], "O22": [4.3, 6.11, 5.93], "O23": [7.11, 6.42, 4.7], "O24": [6.88, 0.84, 7.22], "O25": [5.88, 3.31, 6.88], "O26": [1.76, 9.28, 9.64], "O27": [8.2, 0.31, 10.0], "O28": [4.76, 9.42, 2.6], "O29": [12.27, -0.19, 2.82], "O30": [6.24, 9.87, 10.7], "O31": [9.47, 3.77, 10.65], "O32": [1.03, 2.46, 6.84], "O33": [11.06, 7.54, 11.03], "O34": [10.6, 5.21, 3.43], "O35": [10.61, 9.65, 9.42], "O36": [6.36, 10.16, 8.28], "O37": [7.37, 7.7, 7.06], "O38": [9.0, 10.79, 2.36], "O39": [4.6, 4.47, 3.8], "O40": [3.07, 10.6, 7.9], "O41": [2.05, 1.42, 4.75], "O42": [12.03, 2.73, 4.66], "O43": [4.12, 8.09, 8.87], "O44": [1.0, 4.77, 1.53], "O45": [1.9, 1.77, 1.2], "O46": [6.54, 0.85, 1.4], "O47": [1.96, 8.95, 2.43], "O48": [4.11, 1.54, 3.18], "O49": [1.06, 5.03, 7.97], "O50": [8.48, 10.72, 6.93], "O51": [2.17, 5.01, 4.57], "O52": [11.52, 7.1, 7.72], "O53": [6.55, 3.22, 2.64], "O54": [7.26, 5.24, 10.86], "O55": [7.47, 9.0, 3.43], "O56": [11.27, 1.8, 1.48], "O57": [9.02, 2.71, 5.3], "O58": [3.42, 3.42, 8.47], "O59": [4.2, 3.59, 1.38], "O60": [4.5, 0.99, 5.71], "O61": [8.79, 9.69, -0.13], "O62": [8.8, 2.25, 1.72], "O63": [9.44, 6.7, 5.76], "O64": [9.03, 7.57, 9.39], "O65": [5.59, 0.6, 10.04], "O66": [7.43, 3.43, 8.99], "O67": [1.95, 6.67, 11.94], "O68": [12.51, -0.58, 11.76], "O69": [2.17, 8.09, 7.31], "O70": [0.2, 9.83, 6.65], "O71": [2.98, 1.52, 10.12], "O72": [0.68, 7.87, 5.06], "O73": [5.75, 5.52, 8.5], "O74": [10.85, 3.44, 7.93], "O75": [9.69, 9.52, 4.64], "O76": [3.6, 6.93, 3.56], "O77": [2.86, 10.77, 3.8], "O78": [0.92, 2.81, 9.33], "O79": [5.92, 5.64, 1.75], "O80": [5.99, 10.03, 5.71], "O81": [2.6, 4.29, 10.76], "O82": [3.07, 10.71, 0.98], "O83": [7.89, 5.05, 6.98], "O84": [8.52, 6.01, 1.39], "O85": [11.41, 8.09, 2.69], "O86": [8.15, 0.09, 4.7], "O87": [11.52, 0.4, 5.7], "O88": [6.63, 7.78, 0.38], "O89": [7.19, 2.75, 11.6], "Si90": [0.62, 1.9, 5.38], "Si91": [2.9, 9.1, 8.48], "Si92": [7.22, 2.29, 1.43], "Si93": [6.64, 4.35, 7.83], "Si94": [7.87, 3.77, 10.53], "Si95": [0.68, 8.25, 6.63], "Si96": [6.78, -0.47, 9.98], "Si97": [7.84, 6.48, 6.12], "Si98": [3.25, 9.93, 2.38], "Si99": [8.46, 10.24, 3.81], "Si100": [5.3, 4.27, 2.32], "Si101": [7.05, 6.28, 0.76], "Si102": [0.5, 1.01, 1.19], "Si103": [1.53, 5.15, 11.66], "Si104": [9.93, 8.52, 10.4], "Si105": [0.46, 3.54, 7.94], "Si106": [3.66, 5.65, 4.53], "Si107": [6.85, 10.77, 6.81], "Si108": [3.55, 0.76, 4.46], "Si109": [2.51, 3.01, 9.75], "S110": [12.04, 4.78, 11.23]}}, "gap_in_hse06_ev": 5.77, "gap_in_r2scan_ev": 4.46, "levels": [{"charges": "+2/+1", "above_valence_edge_in_hse06_ev": 1.94, "below_conduction_edge_in_hse06_ev": 3.83, "above_valence_edge_in_r2scan_ev": 1.08}, {"charges": "+1/0", "above_valence_edge_in_hse06_ev": 0.81, "below_conduction_edge_in_hse06_ev": 4.96, "above_valence_edge_in_r2scan_ev": 0.07}, {"charges": "0/−1", "above_valence_edge_in_hse06_ev": 5.37, "below_conduction_edge_in_hse06_ev": 0.39, "above_valence_edge_in_r2scan_ev": 4.41, "notes_on_hse06": ["Here a carrier lies mainly on the film's atoms beyond the defect's first neighbours at charge −1, in a trap that the film has anyway or that the defect made."]}, {"charges": "+2/0", "above_valence_edge_in_hse06_ev": 1.37, "below_conduction_edge_in_hse06_ev": 4.39, "above_valence_edge_in_r2scan_ev": 0.58}], "vertical_levels": [{"from_charge": "+2", "to_charge": "+1", "above_valence_edge_in_hse06_ev": 4.99, "below_conduction_edge_in_hse06_ev": 0.78}, {"from_charge": "+1", "to_charge": "0", "above_valence_edge_in_hse06_ev": 2.47, "below_conduction_edge_in_hse06_ev": 3.3}, {"from_charge": "0", "to_charge": "+1", "above_valence_edge_in_hse06_ev": -0.19, "below_conduction_edge_in_hse06_ev": 5.96, "notes_on_hse06": ["Here it lies within the valence band."]}], "u_by_charge_in_hse06_ev": {"+1": -1.13}, "gained_by_the_glass_itself_in_hse06_ev": 0.03, "gained_by_the_glass_itself_in_r2scan_ev": 0.08, "states_in_hse06": [{"charge": "+2", "unpaired_electrons": 0, "carriers": "on or beside the defect", "lowest_of_the_charges_tried_at_fermi_levels": "below 1.37 eV", "formation_energy_in_r2scan_ev": 1.59, "correction_included_in_hse06_ev": 0.57, "bonds_of_the_added_S": "O at 1.70, La at 3.00, La at 3.10 Å", "new_bonds_between_anions": ["O33–S110 at 1.70 Å"], "other_minima": [{"uncorrected_energy_over_this_in_hse06_ev": 0.24, "unpaired_electrons": 0}], "unpaired_electrons_tried_in_either_method": [0, 2], "starts": {"HSE06": 2, "r²SCAN": 19}, "largest_force_ev_per_angstrom": 0.04, "relaxed_positions_of_atoms_that_moved_over_0.15_angstrom": {"La4": [5.57, 8.1, 4.39], "La5": [9.83, 0.61, -0.34], "La6": [0.97, 9.42, 0.08], "La7": [9.23, 1.51, 7.85], "La8": [9.43, 7.08, 3.44], "La9": [0.95, -0.21, 8.88], "La10": [10.47, 4.25, 1.26], "La11": [-0.03, 10.15, 3.79], "La13": [4.5, 1.18, 7.86], "La14": [1.27, 6.87, 2.63], "La16": [10.15, 1.35, 3.82], "La17": [1.97, 3.08, 3.04], "La18": [11.61, 5.0, 5.67], "La19": [9.93, 5.56, 8.92], "O22": [4.09, 6.12, 5.95], "O23": [7.22, 6.46, 4.87], "O24": [6.82, 0.71, 7.13], "O26": [1.87, 9.39, 9.55], "O29": [12.57, 0.4, 2.97], "O32": [0.83, 2.12, 7.17], "O33": [10.9, 7.82, 11.6], "O34": [10.94, 5.15, 3.31], "O35": [10.7, 9.62, 9.57], "O37": [7.73, 7.48, 7.35], "O38": [9.9, 10.64, 2.9], "O39": [4.51, 4.63, 3.86], "O40": [3.06, 10.54, 7.64], "O41": [2.14, 1.4, 5.08], "O42": [12.09, 2.67, 4.97], "O44": [1.28, 4.67, 1.36], "O45": [1.93, 2.0, 0.9], "O47": [1.95, 9.06, 2.2], "O48": [3.81, 1.65, 3.08], "O49": [1.25, 4.81, 7.18], "O51": [1.99, 5.12, 4.34], "O52": [11.48, 6.9, 7.74], "O53": [6.21, 3.28, 2.56], "O55": [7.72, 8.93, 3.14], "O56": [11.24, 1.93, 1.36], "O57": [8.94, 2.26, 5.61], "O58": [3.37, 3.31, 8.29], "O59": [3.89, 4.22, 1.39], "O60": [4.67, 0.89, 5.48], "O61": [8.79, 9.99, 0.0], "O62": [8.67, 2.45, 1.95], "O63": [9.6, 6.36, 5.88], "O64": [9.03, 7.64, 9.69], "O67": [2.98, 6.32, 12.13], "O70": [0.12, 9.66, 6.61], "O71": [2.71, 1.37, 9.81], "O72": [0.61, 7.55, 5.1], "O74": [10.88, 3.62, 7.91], "O75": [9.55, 9.19, 4.91], "O76": [3.52, 7.07, 3.62], "O78": [0.93, 3.4, 9.43], "O79": [5.97, 5.82, 1.86], "O80": [6.26, 9.74, 5.71], "O81": [3.09, 4.0, 10.7], "O82": [3.13, 10.8, 0.88], "O83": [7.88, 4.93, 7.13], "O86": [8.13, -0.07, 4.33], "Si90": [0.63, 1.73, 5.6], "Si91": [2.92, 9.09, 8.32], "Si92": [7.12, 2.37, 1.53], "Si95": [0.62, 8.1, 6.63], "Si97": [8.0, 6.32, 6.25], "Si99": [8.67, 10.09, 3.84], "Si100": [5.17, 4.54, 2.39], "Si102": [0.54, 1.2, 1.13], "Si103": [2.93, 4.75, 12.13], "Si104": [9.87, 8.69, 10.6], "Si106": [3.48, 5.76, 4.53], "S110": [11.71, 6.38, 11.2]}}, {"charge": "+1", "unpaired_electrons": 1, "carriers": "on or beside the defect", "formation_energy_in_r2scan_ev": 2.68, "correction_included_in_hse06_ev": 0.23, "bonds_of_the_added_S": "Si at 2.15, La at 3.10 Å", "atoms_with_most_spin": [{"atom": "S110", "spin": 0.7}, {"atom": "O47", "spin": 0.18, "from_the_added_atom_angstrom": 2.6, "bonds": "Si at 1.63, La at 2.32, La at 2.45 Å"}], "unpaired_electrons_tried_in_either_method": [1], "starts": {"HSE06": 2, "r²SCAN": 22}, "largest_force_ev_per_angstrom": 0.042, "relaxed_positions_of_atoms_that_moved_over_0.15_angstrom": {"La2": [6.54, 1.91, 5.07], "La4": [5.6, 8.12, 4.38], "La5": [9.83, 0.66, -0.41], "La6": [0.63, 9.56, 0.22], "La7": [9.17, 1.55, 7.81], "La8": [9.39, 7.13, 3.45], "La9": [0.9, -0.18, 8.86], "La10": [10.49, 4.22, 1.41], "La11": [-0.16, 10.27, 3.85], "La16": [9.97, 1.46, 3.85], "La18": [11.42, 4.98, 5.84], "La19": [10.71, 5.81, 9.7], "O21": [10.89, 0.82, 9.15], "O23": [7.28, 6.51, 4.74], "O24": [6.75, 0.7, 7.14], "O25": [5.78, 3.16, 6.99], "O29": [12.66, -0.41, 2.46], "O32": [0.95, 2.2, 6.95], "O33": [11.03, 7.71, 11.14], "O34": [10.86, 5.24, 3.46], "O37": [7.53, 7.51, 7.24], "O38": [9.8, 10.75, 2.95], "O41": [1.94, 1.26, 4.72], "O42": [12.08, 2.77, 4.8], "O44": [-0.03, 5.62, -0.57], "O45": [1.94, 1.95, 1.09], "O47": [2.18, 8.78, 1.94], "O49": [1.14, 4.89, 7.46], "O52": [11.49, 7.0, 7.85], "O55": [7.7, 8.97, 3.15], "O56": [11.34, 1.87, 1.66], "O57": [8.75, 2.34, 5.54], "O60": [4.39, 0.77, 5.64], "O61": [8.91, 9.99, 0.02], "O63": [9.55, 6.47, 5.9], "O64": [8.98, 7.7, 9.61], "O67": [1.49, 4.65, 13.14], "O68": [12.49, -0.31, 11.57], "O70": [0.09, 9.71, 6.58], "O71": [2.86, 1.41, 9.95], "O72": [0.55, 7.52, 5.19], "O75": [9.52, 9.24, 4.91], "O77": [2.76, 10.64, 3.58], "O78": [0.85, 3.01, 9.35], "O80": [6.19, 9.8, 5.67], "O81": [2.68, 4.09, 10.79], "O82": [3.23, 10.81, 0.85], "O83": [7.72, 4.9, 6.92], "O86": [8.0, -0.04, 4.34], "Si97": [7.94, 6.34, 6.2], "Si98": [3.33, 9.92, 2.18], "Si99": [8.59, 10.15, 3.88], "Si102": [0.57, 1.11, 1.1], "Si103": [1.74, 5.1, 11.61], "Si104": [9.9, 8.71, 10.53], "Si108": [3.44, 0.61, 4.38], "S110": [14.89, 6.59, 11.79]}}, {"charge": "0", "unpaired_electrons": 0, "lowest_of_the_charges_tried_at_fermi_levels": "above 1.37 eV and below 5.37 eV", "formation_energy_in_r2scan_ev": 2.75, "bonds_of_the_added_S": "Si at 2.05, La at 2.99, La at 3.33, La at 3.43 Å", "unpaired_electrons_tried_in_either_method": [0], "starts": {"HSE06": 1, "r²SCAN": 13}, "largest_force_ev_per_angstrom": 0.039, "relaxed_positions_of_atoms_that_moved_over_0.15_angstrom": {"La4": [5.58, 8.09, 4.46], "La5": [9.83, 0.56, -0.38], "La6": [0.71, 9.48, 0.16], "La7": [9.17, 1.58, 7.88], "La8": [9.38, 7.08, 3.44], "La9": [0.91, -0.19, 8.83], "La11": [-0.08, 10.12, 3.75], "La14": [1.27, 6.91, 2.83], "La16": [10.02, 1.37, 3.85], "La18": [11.47, 4.98, 5.77], "La19": [10.71, 5.74, 9.65], "O21": [10.87, 0.77, 9.17], "O23": [7.24, 6.44, 4.77], "O24": [6.8, 0.71, 7.16], "O25": [5.8, 3.17, 6.98], "O26": [1.79, 9.42, 9.54], "O29": [12.66, -0.49, 2.43], "O32": [0.89, 2.16, 6.91], "O34": [10.81, 5.19, 3.47], "O36": [6.47, 10.07, 8.26], "O37": [7.54, 7.51, 7.22], "O38": [9.8, 10.67, 2.91], "O40": [3.03, 10.57, 7.66], "O43": [4.15, 8.17, 8.74], "O44": [-0.15, 5.39, -0.65], "O47": [2.0, 8.99, 2.21], "O49": [1.19, 4.83, 7.43], "O51": [2.06, 5.09, 4.46], "O52": [11.53, 6.95, 7.79], "O55": [7.67, 8.93, 3.17], "O56": [11.33, 1.78, 1.63], "O57": [8.83, 2.29, 5.58], "O61": [8.88, 9.9, 0.01], "O63": [9.55, 6.44, 5.9], "O64": [9.0, 7.63, 9.59], "O67": [1.34, 4.57, 13.09], "O68": [12.49, -0.38, 11.54], "O70": [0.09, 9.68, 6.57], "O71": [2.83, 1.28, 9.89], "O72": [0.57, 7.55, 5.12], "O75": [9.52, 9.19, 4.89], "O80": [6.21, 9.8, 5.69], "O81": [2.58, 3.81, 10.93], "O82": [3.29, 10.78, 0.91], "O83": [7.75, 4.89, 6.99], "O86": [8.04, -0.08, 4.35], "O87": [11.57, 0.31, 5.48], "Si97": [7.95, 6.31, 6.22], "Si99": [8.6, 10.1, 3.87], "Si103": [1.65, 4.99, 11.54], "Si104": [9.91, 8.64, 10.52], "Si109": [2.45, 2.82, 9.67], "S110": [14.66, 6.43, 11.58]}}, {"charge": "−1", "unpaired_electrons": 1, "carriers": "some trapped elsewhere in the film", "lowest_of_the_charges_tried_at_fermi_levels": "above 5.37 eV", "formation_energy_in_r2scan_ev": 7.16, "correction_included_in_hse06_ev": 0.05, "bonds_of_the_added_S": "Si at 2.06, La at 3.01, La at 3.39, La at 3.39 Å", "atoms_with_most_spin": [{"atom": "La10", "spin": 0.32, "from_the_added_atom_angstrom": 5.0, "bonds": "O at 2.40, O at 2.52, O at 2.57, O at 2.57, O at 2.62, O at 2.73, O at 2.75 Å"}, {"atom": "La16", "spin": 0.28, "from_the_added_atom_angstrom": 7.9, "bonds": "O at 2.32, O at 2.41, O at 2.51, O at 2.55, O at 2.63, O at 2.64, O at 2.65 Å"}], "other_minima": [{"uncorrected_energy_over_this_in_hse06_ev": 0.2, "unpaired_electrons": 1}], "unpaired_electrons_tried_in_either_method": [1], "starts": {"HSE06": 3, "r²SCAN": 21}, "largest_force_ev_per_angstrom": 0.025, "relaxed_positions_of_atoms_that_moved_over_0.15_angstrom": {"La4": [5.6, 8.13, 4.46], "La5": [9.85, 0.58, -0.32], "La6": [0.71, 9.46, 0.19], "La7": [9.18, 1.58, 7.92], "La8": [9.42, 7.16, 3.42], "La9": [0.9, -0.2, 8.85], "La10": [10.41, 4.14, 1.55], "La11": [-0.08, 10.17, 3.76], "La14": [1.27, 6.93, 2.86], "La16": [10.01, 1.47, 3.87], "La18": [11.45, 5.0, 5.75], "La19": [10.73, 5.7, 9.71], "O23": [7.25, 6.47, 4.74], "O25": [5.77, 3.19, 6.98], "O26": [1.8, 9.42, 9.56], "O29": [12.7, -0.49, 2.44], "O32": [0.92, 2.16, 6.94], "O34": [11.0, 5.44, 3.49], "O36": [6.48, 10.07, 8.28], "O37": [7.52, 7.53, 7.21], "O38": [9.79, 10.71, 2.86], "O40": [3.04, 10.57, 7.66], "O42": [12.1, 2.79, 4.8], "O43": [4.16, 8.17, 8.75], "O44": [-0.14, 5.36, -0.6], "O47": [2.04, 8.98, 2.19], "O49": [1.21, 4.84, 7.4], "O52": [11.52, 6.95, 7.81], "O55": [7.68, 8.98, 3.18], "O56": [11.33, 1.75, 1.61], "O57": [8.81, 2.28, 5.68], "O61": [8.89, 9.89, 0.0], "O63": [9.54, 6.48, 5.89], "O64": [8.99, 7.63, 9.59], "O67": [1.4, 4.57, 13.14], "O68": [12.51, -0.41, 11.56], "O70": [0.09, 9.69, 6.6], "O71": [2.81, 1.28, 9.87], "O72": [0.58, 7.57, 5.13], "O75": [9.54, 9.26, 4.88], "O78": [0.87, 2.96, 9.3], "O80": [6.19, 9.84, 5.71], "O81": [2.59, 3.77, 10.98], "O82": [3.29, 10.79, 0.91], "O83": [7.73, 4.91, 6.95], "O86": [8.01, -0.04, 4.34], "O87": [11.55, 0.35, 5.5], "Si97": [7.94, 6.33, 6.19], "Si99": [8.62, 10.16, 3.85], "Si103": [1.65, 4.96, 11.57], "Si104": [9.91, 8.64, 10.51], "Si109": [2.45, 2.84, 9.68], "S110": [14.67, 6.41, 11.54]}}]}